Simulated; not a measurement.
{"formula": "Cs2PbSn2Se4", "space_group": "C2/m", "property": "refractive index and optical absorption", "method": {"name": "r²SCAN+rVV10 by independent particles, moved to HSE06's gap, without excitons, local fields, phonons or spin–orbit coupling", "program": "dft", "known_error": "In our tests on 54 crystals with direct gaps over 1.2 eV, it missed the refractive index measured below the gap by 3% on average, while Abbe numbers were about a quarter too high, and absorption near the edge was often only half the measured."}, "notes": ["If p, d or f levels of Pb form a band edge, spin–orbit coupling mixes them, which can brighten a weak or forbidden transition, though not one that parity forbids, and can shrink the spread between polarisations.", "The onsets share the error of HSE06's gap. In our tests on 150 semiconductors to which it gave 1 to 4 eV, HSE06 missed the measured gap by 0.3 eV on average, and was up to about 1 eV too narrow in ionic ones.", "Coordinates of k are in the reciprocal axes of the conventional cell."], "caution": "Some of these results are doubtful; see the notes after them.", "structure": {"cell": {"a": 18.054, "b": 4.207, "c": 9.091, "beta": 118.01}, "sites": [["Cs", "4i", 0.1161, 0, 0.5387], ["Pb", "2a", 0, 0, 0], ["Sn", "4i", 0.3026, 0, 0.9497], ["Se", "4i", 0.1883, 0, 0.2425], ["Se", "4i", 0.4558, 0, 0.1998]], "relaxed_in": "r²SCAN+rVV10", "starting_structure": "a calculated one from the Alexandria database"}, "values": {"refractive_index_at_long_wavelengths": 2.91, "electronic_permittivity": 8.53, "refractive_index_at_589_nm": 3.44, "refractive_index_at_589_nm_by_polarisation": {"at 4° from c": 2.76, "nearly perpendicular to the bc plane": 2.93, "along b": 4.61}, "birefringence_at_long_wavelengths": 0.599, "birefringence_at_589_nm": 1.849, "abbe_number": null, "onset_of_direct_absorption_at_1_per_μm_eV": 1.33, "onset_above_band_gap_eV": 0.14, "onset_of_direct_absorption_at_10_per_μm_eV": 2.0, "direct_absorption_at_589_nm_per_μm": 19, "efficiency_of_an_ideal_solar_cell_0.5_μm_thick_by_direct_absorption_percent": 28.8}, "ground_state": {"method": "r²SCAN+rVV10", "program": "dft", "energy_above_hull_meV_per_atom": 20, "magnetic_order": "none"}, "notes_on_the_results": {"notes": ["Every transition is moved up by 0.24 eV, which makes the least direct gap 1.31 eV, as in HSE06. The band gap in HSE06 is 1.19 eV, and without phonons nothing is absorbed between the two.", "The transition across r²SCAN+rVV10's least direct gap, at a point near k = (0.01, 0.11, 0.5), is weak: its Kane energy 2|p|²/m is 0.96 eV, as a mean over polarisations. The first transition at that point whose mean Kane energy is 1 eV or more lies 0.86 eV higher.", "Some polarisation reaches 1 per μm at 1.31 eV, and at 2.29 eV all of them do, a spread of 0.98 eV. The first polarisation lies along b and the last at 53° from c, 90° apart.", "Up to 8 eV, the mean ε₂, smoothed by 0.1 eV, has peaks of 6.5 at 2.2 eV and 12 at 4.7 eV.", "Light of 589 nm lies above the direct gap, so the index there is the real part of a complex one, which we haven't tested and which can change fast with the wavelength. The mean index doesn't rise from 656 nm to 486, where it is 3.28 and 2.99, so it has no Abbe number.", "The mean indices, the absorption, its onsets and the efficiency are from n and k averaged over the three principal polarisations, whose permittivities are the eigenvalues of the complex tensor. The electronic permittivity is the mean of those eigenvalues in the static limit, and so needn't be the mean index squared. At 589 nm the three polarisations have indices of 2.80, 2.89 and 4.61, and coefficients 4πk/λ of 7.6, 0.91 and 49 per μm. The principal polarisations aren't all linear here, so their indices differ from those of linear ones, which give the birefringence. The onsets that are given for single polarisations are for linear ones, which needn't be these. Where the polarisations differ much, a real film or powder can be far from their mean, depending on its grains' size and orientation.", "Sunlight (AM1.5G) offers 40.5 mA/cm² above the band gap of 1.19 eV, of which a film 500 nm thick on a mirror, with no reflection at its front, absorbs 35.0 by direct transitions. With only the radiative loss of a perfect absorber with that gap, a film's efficiency would be 28.8%.", "Spin–orbit coupling, which is left out, narrows the least direct gap by 0.10 eV, and may move the onsets by as much.", "The remaining notes are on the crystal's structure and ground state.", "Spin–orbit coupling narrows the gap in r²SCAN+rVV10 little, if at all. In our tests on such compounds of Pb, Bi or Po, that gap was typically 20 to 30% narrower than HSE06's, which may itself be too wide."]}, "run_times": {"this_property": ["HSE06 single point with band energies (9 atoms, 60 k-points, bands at 5 k-points): 41 s on 16 vCPUs (Intel Xeon).", "r²SCAN+rVV10 single point with independent-particle optics (9 atoms, 60 k-points, 115 bands, k·p interpolation between the k-points): 1.9 min on 4 vCPUs (Intel Xeon).", "r²SCAN+rVV10 single point with independent-particle optics (9 atoms, 60 k-points, 1 k-point for the optics, 16 empty bands): 35 s on 4 vCPUs (Intel Xeon).", "Together these used 21 vCPU-minutes."]}}